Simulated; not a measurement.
{"formula": "La2Ni3Si", "space_group": "P6_3/mmc", "property": "electric field gradients and quadrupole couplings", "method": {"name": "r²SCAN", "program": "our DFT code", "known_error": "In our tests on 74 crystals, 83 quadrupole couplings of various elements lay typically 10% from the measured ones, and within 25% four times in five, though small ones can be far off."}, "notes": ["The gradients are for atoms at rest. Vzz is the tensor's principal value of largest size. A coupling is the size of eQVzz/h, for the isotope's tabulated quadrupole moment Q (Stone, IAEA, INDC(NDS)-0833, 2021).", "The gradient at Ni is less sure than the known error says. In our repeats of gradients over 0.3 × 10²¹ V/m² that passed our other checks, our DFT code's and VASP's sizes differed by over a quarter at 17 of 48 sites of Ni and 12 of 44 of Ir, against 4% of all others."], "caution": "Some of these results are doubtful; see the notes after them.", "structure": {"cell": {"a": 5.41, "c": 8.078}, "sites": [["La", "4f", "1/3", "2/3", 0.0547], ["Ni", "6h", 0.8434, 0.6868, 0.25], ["Si", "2a", 0, 0, 0]], "relaxed_in": "r²SCAN", "starting_structure": "a calculated one from the Alexandria database"}, "values": {"sites": {"La": {"Vzz_1e21_V_per_m2": 4.15, "asymmetry": 0.0, "Vzz_axis": "along c (towards a neighbouring La)", "isotope": "139La", "quadrupole_coupling_size_MHz": 20.7, "highest_NQR_line_MHz": 4.43}, "Ni": {"Vzz_1e21_V_per_m2": -2.0, "asymmetry": 0.75, "isotope": "61Ni", "quadrupole_coupling_size_MHz": 7.84, "highest_NQR_line_MHz": 4.27}, "Si": {"Vzz_1e21_V_per_m2": 0.45, "asymmetry": 0.0}}}, "ground_state": {"method": "r²SCAN", "program": "our DFT code", "energy_above_hull_meV_per_atom": 78, "magnetic_order": "none"}, "notes_on_the_results": {"notes": ["At Ni and Si, a coarser mesh of k-points may change the gradient by up to a quarter, or by 0.04 × 10²¹ V/m² where it is small."]}, "run_times": {"this_property": ["Our DFT code, r²SCAN single point with electric field gradients (12 atoms, 1,152 k-points): 13 s on 16 vCPUs (Intel Xeon).", "Our DFT code, r²SCAN single point with electric field gradients (12 atoms, 486 k-points): 40 s on 4 vCPUs (Intel Xeon).", "Together these used 6.1 vCPU-minutes."]}}